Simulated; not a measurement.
{"formula": "Ti5VPd4", "space_group": "P4/mmm", "property": "optical response and colour of a metal", "method": {"name": "r²SCAN", "program": "dft", "known_error": "In our tests on 21 metals, its reflectance near 633 nm missed the measured one by 4 percentage points in the median, but by 19 to 28 in copper, TiN and AuAl₂, and in an earlier test by 38 in VN."}, "notes": ["The spectrum is that of independent particles, without local fields or spin–orbit coupling. The free electrons' damping isn't calculated, but taken as 0.1 eV. The transitions between bands are smeared by 0.1 eV, and their lifetimes, which would smooth peaks and dips, are left out.", "A reflectance is a flat surface's at normal incidence, and the colour is that of its mirror reflection in daylight. They and ε are means over polarisations. The film is free-standing and has that mean ε, and the sunlight is AM1.5G. The sphere is far smaller than the wavelength, and a value for a range is a mean over photon energy. The dip is the lowest clear local minimum from 390 to 750 nm, and its place is only rough.", "These are the figures of the magnetic order that is given, and can change much with that order. The plasma energy and colour can be far off if the moments are false.", "The lowest plasmon is taken as the first energy at which ε₁ rises through zero with an ε₂ under 2, or under 5 if that zero is sharp. The strongest peak of energy loss can lie far higher. Over 8 eV ε₁ often grazes zero, so the plasmon can be many eV wide, and another zero could have counted. Its energy hasn't been tested against measurement.", "The remaining notes are on the crystal's structure and ground state.", "r²SCAN can give a metal moments that are too large, or that the real one lacks, and can choose the wrong order."], "caution": "The crystal's structure or ground state is in some doubt; see the notes after the results.", "values": {"unscreened_plasma_energy_of_free_electrons_eV": 3.55, "least_unscreened_plasma_energy_over_polarisations_eV": 2.72, "polarisation_of_plasmon_and_onset": "across c", "lowest_plasmon_eV": 11.23, "interband_onset_eV": null, "reflectance_percent": {"450 nm": 46, "550 nm": 52, "633 nm": 57, "650 nm": 59}, "permittivity_at_633_nm": {"ε1": -5.4, "ε2": 16}, "dip_in_reflectance": {"wavelength_nm": 450, "reflectance_percent": 46}, "interband_ε2": {"0.5 eV": 123, "0.75 eV": 60, "1 eV": 47, "1.25 eV": 31, "1.5 eV": 24, "2 eV": 16, "3 eV": 15, "5 eV": 10}, "plasmonic_quality_−ε1/ε2_at_633_nm": 0.33, "colour_CIELAB": {"L*": 77, "a*": 3, "b*": 6, "C*": 6}, "sunlight_absorbed_by_an_opaque_piece_percent": 38, "daylight_through_a_10_nm_film_percent": 29, "width_of_hyperbolic_range_eV": 0.0, "absorption_of_a_small_sphere_in_water_um2_per_um3": {"400 to 700 nm": 16, "700 to 1350 nm": 4.8}, "mean_interband_ε2_from_800_to_2500_nm": 51}, "structure": {"cell": {"a": 2.903, "c": 18.301}, "sites": [["Ti", "1a", 0, 0, 0], ["Ti", "2g", 0, 0, 0.2048], ["Ti", "2g", 0, 0, 0.4074], ["V", "1d", 0.5, 0.5, 0.5], ["Pd", "2h", 0.5, 0.5, 0.1013], ["Pd", "2h", 0.5, 0.5, 0.3086]], "relaxed_in": "r²SCAN", "starting_structure": "a calculated one from the Alexandria database"}, "ground_state": {"method": "r²SCAN", "program": "dft", "energy_above_hull_meV_per_atom": 39, "magnetic_order": "ferrimagnetic", "kind_of_order_is_decided_in_this_method": false}, "notes_on_the_results": {"notes": ["The free electrons' plasma energy is 3.55 eV (3.9 across c and 2.7 along c). The plasmon is given for light polarised across c, where the crystal conducts best. That polarisation's ε₁ first rises through zero at 2.66 eV, but with an ε₂ of 14 that is too damped to count as a plasmon. The lowest zero that is sharp, or has little loss, is the plasmon at 11.23 eV.", "For light polarised across c, the ε₂ of the transitions between bands is already over 1 at 0.3 eV, the lowest energy that is looked at, so no onset is given. A clear window, in which it stays under 1 just above the plasmon, is looked for only where the plasmon lies under 5 eV.", "At 633 nm, depending on the polarisation, it reflects 61% across c and 51% along c, a contrast of 10 points.", "The absorption of a small sphere of it in water has no strong, clear peak between 0.5 and 5 eV, but rises to 54 μm² per μm³ by 5 eV. The sphere's plasmon needs ε₁ near −3.5 and a small ε₂.", "From 3.23 eV to 3.95 eV, ε₁ is negative for one polarisation and positive for another, and that is the widest of several such stretches. But to count as hyperbolic it has to be larger in size than ε₂ in both, and no such range is 0.05 eV wide. Within that stretch it comes nearest at 3.72 eV, where ε is −1.1 + 16i across c and 0.88 + 13i along c.", "The remaining notes are on the crystal's structure and ground state.", "The magnetic order is undecided, since the lowest states are too close to rank with confidence."]}, "run_times": {"this_property": ["r²SCAN single point with independent-particle optics (10 atoms, 576 k-points, 288-point k-mesh for the optics, 172 bands, k·p interpolation between the k-points, spin-polarised): 4.8 min on 4 vCPUs (AMD EPYC)."]}}